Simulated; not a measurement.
{"formula": "ZnCr4Se8", "space_group": "F-43m", "property": "magnetic ground state among collinear orders", "method": {"name": "r²SCAN", "program": "dft", "known_error": "On metals of V to Ni other than oxides and halides in our tests, it told rightly whether a magnet has a net moment or is an antiferromagnet in 82 of 96, made strong magnets' net moments 14% too large on average, and gave moments to 13 of 22 that have no magnetic order. Its competing phases and elements may have used any of our builds. Put on one zero, their energies agreed within 0.13 meV per atom in nine of ten, but about one magnetic run in fifty ended in another state."}, "notes": ["The moments are spins alone, and a site's is that within a sphere whose radius is about 0.4 of its atom's shortest bond.", "A label such as Se1 counts that element's sites, in the structure's order.", "The polarisation is averaged over about 0.1 eV.", "Moments that are too large can reverse the polarisation's sign, as they do in iron.", "In our tests r²SCAN made most magnetic metals' net moments too large, a few by over half. A weak moment can be several times too large, and even a large one may not be real.", "Without a U, r²SCAN can turn an insulating sulfide or selenide with moments into a metal, as r²SCAN did GaV₄S₈ in our tests, though most such metals had no gap in HSE06 either."], "caution": "Some of these results are doubtful; see the notes after them.", "structure": {"cell": {"a": 10.33}, "sites": [["Zn", "4a", 0, 0, 0], ["Cr", "16e", 0.3821, 0.3821, 0.3821], ["Se", "16e", 0.1348, 0.1348, 0.1348], ["Se", "16e", 0.6223, 0.6223, 0.6223]], "relaxed_in": "r²SCAN", "starting_structure": "a calculated one from the Alexandria database"}, "values": {"magnetic_order": "ferromagnetic", "kind_of_order_is_decided_in_this_method": true, "net_moment_μB_per_formula_unit": 10.01, "magnetisation_T": 0.42, "site_moments_μB": {"Cr": 2.79, "Se1": -0.18, "Se2": -0.23}, "list_of_orders": [{"order": "parallel spins", "energy_meV_per_magnetic_atom": 0}, {"order": "spins opposed in none of the Cr–Cr pairs at 3.45 Å, half at 3.86 Å and half at 6.33 Å", "energy_meV_per_magnetic_atom": 54}, {"order": "spins opposed in none of the Cr–Cr pairs at 3.45 Å, 2/3 at 3.86 Å and 2/3 at 6.33 Å", "energy_meV_per_magnetic_atom": 69}, {"order": "spins opposed in 2/3 of the Cr–Cr pairs at 3.45 Å, none at 3.86 Å and 2/3 at 6.33 Å", "energy_meV_per_magnetic_atom": 78}]}, "ground_state": {"method": "r²SCAN", "program": "dft", "energy_above_hull_meV_per_atom": 22}, "notes_on_the_results": {"notes": ["By their coarse meshes of k-points, the list's energies can be several meV off.", "This is the lowest state found from seven collinear starts. The list's distances and energies, per Cr, are from rougher runs with fewer k-points, on the structure relaxed from parallel spins. With the two compared states relaxed and with the full k-points, the best other state lies 53 meV per Cr higher. The list leaves out further states, from +108 up.", "The minority spin has a gap of 1.15 eV, with the Fermi level within 0.05 eV of its lower edge."]}}